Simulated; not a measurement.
{"formula": "Nb3Al", "space_group": "Pm-3n", "property": "sound speeds, the Debye temperature, and rough estimates of the thermal conductivity", "method": {"name": "Christoffel's equation for sound, starting from the crystal as relaxed in vdW-DF-cx", "program": "VASP 6.6.1", "in_general": "The elastic constants, from strained cells in the ground state's own method, give the speeds and the Debye temperature. Cahill's model gives the conductivity of a glass, and Slack's formula a rough one for the crystal, with no scattering calculated and the anharmonicity guessed from Poisson's ratio. In our test on 51 measured crystals, with r²SCAN's elastic constants, Slack's was typically off by a factor of 2.6, either way. The ground state's own program gives the stresses. Our own scripts fit the elastic constants to them, and apply the published formulas."}, "structure": {"cell": {"a": 5.152}, "sites": [["Nb", "6c", 0.25, 0, 0.5], ["Al", "2a", 0, 0, 0]], "relaxed_in": "vdW-DF-cx", "starting_structure": "a calculated one from the Materials Project"}, "values": {"longitudinal_sound_speed_of_a_polycrystal_in_km/s": null, "shear_sound_speed_of_a_polycrystal_in_km/s": null, "Debye_mean_of_the_sound_speeds_in_km/s": null, "highest_sound_speed_in_any_direction_in_km/s": null, "lowest_sound_speed_in_any_direction_in_km/s": null, "acoustic_impedance_of_a_polycrystal_in_MRayl": null, "Debye_temperature_from_the_elastic_constants_in_K": null, "least_lattice_thermal_conductivity_at_300_K_by_Cahill's_model_in_W/(m_K)": null, "lattice_thermal_conductivity_at_300_K_by_Slack's_formula_in_W/(m_K)": null}, "notes_on_the_results": {"notes": ["Sound, from the elastic constants by VASP's vdW-DF-cx: not settled. Two cells with opposite strains lie on average 2.20 meV per atom lower than they would if their stress were linear in the strain, so the stresses give no reliable elastic constants. That happens where a strain of that size tips the atoms towards another arrangement."]}, "run_times": {"this_calculation": ["The learned potential PET-OMat, finite-difference Hessian to precondition DFT's relaxation, 3 runs (8 atoms): 1 to 12 s each on 4 vCPUs (AMD EPYC), summing to 25 s.", "VASP, vdW-DF-cx relaxation in a fixed cell for the elastic constants, 3 runs (8 atoms, 13×13×13 k-mesh): from 87 s (1 step) to 25 min (6 steps) on 16 vCPUs (Intel Xeon), summing to 48 min.", "VASP, vdW-DF-cx single point for the elastic constants (8 atoms, 13×13×13 k-mesh): 1.9 min on 16 vCPUs (AMD EPYC).", "Together these used 13 vCPU-hours."]}}